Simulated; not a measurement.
{"formula": "HfRuIrAl", "space_group": "F-43m", "property": "refractive index and optical absorption", "method": {"name": "r²SCAN by independent particles, moved to HSE06's gap, without excitons, local fields, phonons or spin–orbit coupling", "program": "dft"}, "notes": ["The onsets share the error of HSE06's gap. In our tests on 13 compounds of Ru, Rh or Os without moments, to which it gave under 2.3 eV, HSE06's gap was always wider than the measured one, by 0.35 eV on average.", "The remaining notes are on the crystal's structure and ground state.", "The ground state's two gaps alone don't show whether spin–orbit coupling has inverted the bands.", "In an intermetallic compound, boride, carbide or silicide of a transition metal, the gap in r²SCAN can be too wide as well as too narrow."], "caution": "Some of these results are doubtful; see the notes after them.", "values": {"refractive_index_at_long_wavelengths": 5.47, "electronic_permittivity": 29.9, "refractive_index_at_589_nm": 4.94, "abbe_number": null, "onset_of_direct_absorption_at_1_per_μm_eV": 0.64, "onset_above_band_gap_eV": 0.05, "onset_of_direct_absorption_at_10_per_μm_eV": 1.07, "direct_absorption_at_589_nm_per_μm": 60, "efficiency_of_an_ideal_solar_cell_0.5_μm_thick_by_direct_absorption_percent": 18.3}, "structure": {"cell": {"a": 6.249}, "sites": [["Hf", "4a", 0, 0, 0], ["Ru", "4c", 0.25, 0.25, 0.25], ["Ir", "4d", 0.75, 0.75, 0.75], ["Al", "4b", 0.5, 0.5, 0.5]], "relaxed_in": "r²SCAN", "starting_structure": "a calculated one from the Alexandria database"}, "ground_state": {"method": "r²SCAN", "program": "dft", "energy_above_hull_meV_per_atom": 0, "magnetic_order": "none"}, "notes_on_the_results": {"notes": ["The shift to HSE06's gap, of 0.41 eV, is probably set by d or f levels. It would then be false for the other transitions, and this spectrum far from the real one.", "Every transition is moved up by 0.41 eV, which makes the least direct gap 0.64 eV, as in HSE06. The band gap in HSE06 is 0.60 eV, and without phonons nothing is absorbed between the two.", "The transition across r²SCAN's least direct gap, at Γ, is allowed: its Kane energy 2|p|²/m is 4.05 eV, as a mean over polarisations. Several states lie at each end, and the Kane energy is summed over those at one end.", "Up to 8 eV, the mean ε₂, smoothed, has peaks of 28 at 2.2 eV and 21 at 4.5 eV.", "Light of 589 nm lies above the direct gap, so the index there is the real part of a complex one, which we haven't tested and which can change fast with the wavelength. The index doesn't rise from 656 nm to 486, where it is 5.18 and 3.74, so it has no Abbe number.", "Sunlight (AM1.5G) offers 62.5 mA/cm² above the band gap of 0.60 eV, of which a film 500 nm thick on a mirror, with no reflection at its front, absorbs 61.1. With only the radiative loss of a perfect absorber with that gap, a film's efficiency would be 18.3%. That is as uncertain as the absorption near the edge.", "The shift exceeds the gap that it corrects, so the strength of the absorption near the edge is uncertain.", "Spin–orbit coupling, which is left out, narrows the least direct gap by 0.10 eV, and may move the onsets by as much."], "on_the_method": {"known_error": "In our test on pyrite, in which so large a shift was set by d levels, this method put the edge of absorption over 1 eV too high."}}, "run_times": {"this_property": ["HSE06 single point (4 atoms, 6×6×6 k-mesh): 7 s on 16 vCPUs (AMD EPYC).", "HSE06 single point with band energies (4 atoms, 6×6×6 k-mesh, bands at 2 k-points): 13 s on 16 vCPUs (AMD EPYC).", "r²SCAN single point with independent-particle optics, 2 runs (4 atoms, 8×8×8 k-mesh): 8 s (1 k-point for the optics, 21 empty bands) and 4.0 min (29 empty bands) on 4 vCPUs (AMD EPYC).", "Together these used 22 vCPU-minutes."]}}